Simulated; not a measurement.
{"series": "NiHCl*, on the clean faces of conductors", "what_changes": "the face", "about": "These values are gathered from the members' own records, and the series may have further members that aren't given here. A pair of members is compared in the methods that have both. The methods disagree on it if two put it in opposite orders, each by more than any stated margin, and it's otherwise too close to tell if one is within that margin. Signs are counted likewise. A percentage is null where the mean size is within the margin. Agreement between methods doesn't show that they're right.", "quantities": [{"quantity": "the energy of Ni(solid) + HCl(g) → NiHCl*, in eV", "methods_and_checks": ["Plane-wave PAW DFT. rev-vdW-DF2 made the structures and vibrations, from starts that learned potentials proposed, and r²SCAN+rVV10, optB88-vdW and RPBE are single points on those structures. optB88-vdW is close kin to rev-vdW-DF2, so their agreement shows little, and RPBE has no dispersion, so it binds large fragments too weakly. A star marks what is adsorbed. Each fragment is alone in its cell on a clean face, where a film that grows is crowded and rough. Energies are electronic, with no zero-point energy unless they say so. Against 9 binding energies of H, O and small molecules on Ru, Rh and Ir, derived from measurements, the mean absolute error was 0.33 eV (29% of the mean size) in rev-vdW-DF2, 0.49 (43%) in r²SCAN+rVV10, 0.33 (29%) in optB88-vdW and 0.29 (25%) in RPBE. In rev-vdW-DF2, all of them were too strong. RPBE's error is mostly that of NH₃ and two alkanes, which it binds too weakly or not at all. In rev-vdW-DF2, 7 differences between them of over 0.2 eV (0.61 on average) were 25% off, and 100% had the right sign. So rev-vdW-DF2 missed our pass mark (0.2 eV and 25%, with differences under 50% off and 85% right in sign). Trends between faces are barely tested. No measured case had a halogen, a precursor or a large ligand, or was on Mo or a compound. In all 26 whole reactions that were checked against tabulated enthalpies (of metal halides, carbonyls and RuO₄), all four methods put the way from the gaseous precursor to the film too far uphill, by a mean 1.6 to 1.9 eV a molecule (47% to 57% of the mean size). Their spread doesn't show this error, and how it's shared among the steps is unknown."], "members": [{"member": "Ni(111)", "rev-vdW-DF2": -0.9, "r²SCAN+rVV10": -1.22, "optB88-vdW": -0.98, "RPBE": -0.44}, {"member": "NiAl(100)", "rev-vdW-DF2": -2.93, "r²SCAN+rVV10": -3.07, "optB88-vdW": -3.03, "RPBE": -2.58}, {"member": "NiAl(110)", "rev-vdW-DF2": -0.91, "r²SCAN+rVV10": -0.97, "optB88-vdW": -0.97, "RPBE": -0.51}, {"member": "Ni₂Al₃(10-11)", "rev-vdW-DF2": -2.65, "r²SCAN+rVV10": -2.81, "optB88-vdW": -2.78, "RPBE": -2.36}], "agreement": {"margin": 0.05, "all methods but RPBE": {"on_each_member's_sign": {"agree": 4, "disagree": 0}, "on_each_pair's_order": {"agree": 5, "disagree": 0, "too_close_to_tell": 1}}, "all methods": {"on_each_member's_sign": {"agree": 4, "disagree": 0}, "on_each_pair's_order": {"agree": 5, "disagree": 1}}, "r²SCAN+rVV10 against rev-vdW-DF2": {"on_each_member's_sign": {"agree": 4, "disagree": 0}, "on_each_pair's_order": {"agree": 5, "disagree": 0, "too_close_to_tell": 1}, "mean_difference": -0.17, "mean_absolute_difference_as_percent_of_the_mean_size": 9.2, "mean_absolute_difference_in_changes_between_members_as_percent_of_their_mean_size": 10.2}, "optB88-vdW against rev-vdW-DF2": {"on_each_member's_sign": {"agree": 4, "disagree": 0}, "on_each_pair's_order": {"agree": 5, "disagree": 0, "too_close_to_tell": 1}, "mean_difference": -0.0925, "mean_absolute_difference_as_percent_of_the_mean_size": 5.0, "mean_absolute_difference_in_changes_between_members_as_percent_of_their_mean_size": 2.9}, "RPBE against rev-vdW-DF2": {"on_each_member's_sign": {"agree": 4, "disagree": 0}, "on_each_pair's_order": {"agree": 5, "disagree": 0, "too_close_to_tell": 1}, "mean_difference": 0.375, "mean_absolute_difference_as_percent_of_the_mean_size": 20.3, "mean_absolute_difference_in_changes_between_members_as_percent_of_their_mean_size": 7.2}}}]}